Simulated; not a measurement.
{"formula": "La8Y2Mg", "space_group": "C2/m", "property": "Bader charges", "method": {"name": "r²SCAN, with Bader's analysis of the density", "program": "our DFT code", "known_error": "In our tests on over 100 crystals, our DFT code's and VASP's mean charges of an element differed by 0.01 e in the median, and by about 0.3 e at most, in perchlorates, where our DFT code's match a calculation with all the electrons."}, "notes": ["Sites are numbered by element in the order of the structure's list, and are given only where an element's atoms differ by 0.05 e or more.", "A Bader charge is not an oxidation state: in a salt it's usually smaller, and in an alloy it also counts how the atoms share the space.", "Our own script averages the atoms' charges, and gives any maximum of the density on a bond between two like atoms of a non-metal or metalloid to those atoms.", "Electrons between the atoms, as in an electride, count as an atom's unless the density has a maximum there."], "values": {"mean_charges_e": {"La": 0.15, "Y": -0.22, "Mg": -0.76}, "charges_of_unlike_sites_e": {"La1": 0.26, "La2": 0.1, "La3": 0.41, "La4": -0.17}, "mean_basin_volumes_Å3": {"La": 36.5, "Y": 36.1, "Mg": 33.0}}, "structure": {"cell": {"a": 17.324, "b": 5.836, "c": 9.207, "beta": 121.44}, "sites": [["La", "4i", 0.0835, 0, 0.4369], ["La", "4i", 0.1806, 0, 0.9382], ["La", "4i", 0.3701, 0, 0.8346], ["La", "4i", 0.4325, 0, 0.2798], ["Y", "4i", 0.2677, 0, 0.3944], ["Mg", "2a", 0, 0, 0]], "relaxed_in": "r²SCAN", "starting_structure": "a calculated one from the Alexandria database"}, "ground_state": {"method": "r²SCAN", "program": "our DFT code", "energy_above_hull_meV_per_atom": 70, "magnetic_order": "none", "kind_of_order_is_decided_in_this_method": false}, "run_times": {"this_property": ["Our DFT code, r²SCAN single point with Bader charges (11 atoms, 240 k-points): 35 s on 16 vCPUs (Intel Xeon)."]}}